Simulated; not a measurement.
{"formula": "Li2VF5·H2O", "space_group": "P-1", "property": "electric field gradients and quadrupole couplings", "method": {"name": "r²SCAN+U (U = 1 eV on V)", "program": "dft", "known_error": "In our tests on 74 crystals, none a known magnet or with a U, 83 quadrupole couplings lay typically 10% from the measured ones, but small ones can be far off, and in four salts with nearly degenerate d orbitals Fe's Mössbauer splittings were mostly 1.6 to 3 times too large."}, "notes": ["The gradients are for atoms at rest. Vzz is the tensor's principal value of largest size. A coupling is the size of eQVzz/h, for the isotope's tabulated quadrupole moment Q (Stone, IAEA, INDC(NDS)-0833, 2021). A site's number counts its element's sites in the structure's order.", "The gradients are those of the magnetic state, whose order, uneven filling of the orbitals or slight distortion can give a site a gradient or an asymmetry that the structure's symmetry forbids. Where it makes a site's atoms differ, the largest is given. An NQR line leaves out the hyperfine field of that order, which would split it.", "Our tests had no ²H. Where water or a CH₃, NH₃ or NH₄ group turns, a measured coupling is an average, and can be far smaller.", "The remaining notes are on the crystal's structure and ground state.", "In our tests on five chlorides and bromides, the gap in r²SCAN with a U was up to 1.5 eV too narrow. We have tested no fluoride, whose gap may be several eV too narrow.", "r²SCAN+U can choose the wrong magnetic order, or give one to a crystal that really has none."], "caution": "Some of these results are doubtful; see the notes after them.", "structure": {"cell": {"a": 5.199, "b": 5.736, "c": 7.783, "alpha": 86.65, "beta": 86.16, "gamma": 71.24}, "sites": [["Li", "2i", 0.172, 0.2768, 0.0412], ["Li", "2i", 0.2541, 0.1936, 0.4305], ["V", "2i", 0.2959, 0.7366, 0.2507], ["O", "2i", 0.469, 0.6357, 0.7102], ["H", "2i", 0.3123, 0.6699, 0.6376], ["H", "2i", 0.4011, 0.7141, 0.8198], ["F", "2i", 0.0592, 0.6069, 0.1342], ["F", "2i", 0.0915, 0.0929, 0.2238], ["F", "2i", 0.1085, 0.7012, 0.4669], ["F", "2i", 0.4657, 0.151, 0.6276], ["F", "2i", 0.4723, 0.7649, 0.0298]], "relaxed_in": "r²SCAN+U (U = 1 eV on V)", "starting_structure": "a calculated one from the Alexandria database"}, "values": {"sites": {"Li1": {"Vzz_1e21_V_per_m2": -0.12, "asymmetry": 0.98, "isotope": "7Li", "quadrupole_coupling_size_MHz": 0.116, "highest_NQR_line_MHz": 0.067}, "Li2": {"Vzz_1e21_V_per_m2": 0.173, "asymmetry": 0.31, "isotope": "7Li", "quadrupole_coupling_size_MHz": 0.168, "highest_NQR_line_MHz": 0.085}, "V": {"Vzz_1e21_V_per_m2": -8.61, "asymmetry": 0.16, "Vzz_axis": "along its bonds to F and O", "isotope": "51V", "quadrupole_coupling_size_MHz": 10.8, "highest_NQR_line_MHz": 2.31}, "O": {"Vzz_1e21_V_per_m2": -12.3, "asymmetry": 0.78, "isotope": "17O", "quadrupole_coupling_size_MHz": 7.64, "highest_NQR_line_MHz": 2.1}, "H1": {"Vzz_1e21_V_per_m2": 3.28, "asymmetry": 0.1, "isotope": "2H", "quadrupole_coupling_size_MHz": 0.226, "highest_NQR_line_MHz": 0.175}, "H2": {"Vzz_1e21_V_per_m2": 3.53, "asymmetry": 0.09, "isotope": "2H", "quadrupole_coupling_size_MHz": 0.244, "highest_NQR_line_MHz": 0.189}, "F1": {"Vzz_1e21_V_per_m2": 5.74, "asymmetry": 0.1}, "F2": {"Vzz_1e21_V_per_m2": 5.64, "asymmetry": 0.29}, "F3": {"Vzz_1e21_V_per_m2": 5.68, "asymmetry": 0.73}, "F4": {"Vzz_1e21_V_per_m2": 5.89, "asymmetry": 0.34}, "F5": {"Vzz_1e21_V_per_m2": 6.34, "asymmetry": 0.79}}}, "ground_state": {"method": "r²SCAN+U", "program": "dft", "energy_above_hull_meV_per_atom": 25, "magnetic_order": "ferromagnetic", "kind_of_order_is_decided_in_this_method": false}, "notes_on_the_results": {"notes": ["By Löwdin's projections, V's d orbitals hold 3.10 electrons, and dxy + dx²−y² − (dxz + dyz)/2 − dz² is −0.76, with z along the axis of Vzz. These counts move charge from anions to cations, so they compare only between sites with like neighbours, and to about 0.03 electron. A positive imbalance makes Vzz more positive, but uneven p orbitals, which aren't counted, often outweigh it.", "Where the asymmetry is near 1, Vzz's sign and axis say little.", "The remaining notes are on the crystal's structure and ground state.", "Started from a learned potential's guess instead, DFT relaxes the crystal into another form, with space group P-1 and 9.91 Å³ per atom, which is 5 meV per atom lower.", "The magnetic order is undecided, since the lowest states are too close to rank with confidence.", "The electrons with a U may settle in several states, and this is the lowest that a search found in this cell."]}, "run_times": {"this_property": ["r²SCAN+U single point with electric field gradients (22 atoms, 168 k-points, spin-polarised): 48 s on 16 vCPUs (Intel Xeon).", "r²SCAN+U single point (22 atoms, 168 k-points, spin-polarised): 49 s on 16 vCPUs (Intel Xeon).", "Together these used 26 vCPU-minutes."]}}